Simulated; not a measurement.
{"formula": "Na2Au3TlAs2", "space_group": "R-3m", "property": "optical response and colour of a metal", "method": {"name": "r²SCAN", "program": "dft", "known_error": "In our tests on 21 metals, its reflectance near 633 nm missed the measured one by 4 percentage points in the median, but by 19 to 28 in copper, TiN and AuAl₂, and in an earlier test by 38 in VN."}, "notes": ["The spectrum is that of independent particles, without local fields or spin–orbit coupling. The free electrons' damping isn't calculated, but taken as 0.1 eV. The transitions between bands are smeared by 0.1 eV, and their lifetimes, which would smooth peaks and dips, are left out.", "A reflectance is a flat surface's at normal incidence, and the colour is that of its mirror reflection in daylight. They and ε are means over polarisations. The film is free-standing and has that mean ε, and the sunlight is AM1.5G. The sphere is far smaller than the wavelength, and a value for a range is a mean over photon energy. The dip is the lowest clear local minimum from 390 to 750 nm, and its place is only rough.", "r²SCAN puts the filled d bands of Au too high, so any transitions from them begin too low, in a true metal by some tenths of an eV."], "caution": "Some of these results are doubtful; see the notes after them.", "structure": {"cell": {"a": 5.774, "c": 19.623}, "sites": [["Na", "6c", 0, 0, 0.4145], ["Au", "9d", 0.5, 0, 0.5], ["Tl", "3a", 0, 0, 0], ["As", "6c", 0, 0, 0.2636]], "relaxed_in": "r²SCAN", "starting_structure": "a calculated one, made by putting other elements into a structure from the Materials Project or the Crystallography Open Database and relaxing it with the learned potential PET-OMat"}, "values": {"unscreened_plasma_energy_of_free_electrons_eV": null, "polarisation_of_plasmon_and_onset": "none, as they are those of the mean ε", "lowest_plasmon_eV": null, "interband_onset_eV": null, "reflectance_percent": {"450 nm": 48, "550 nm": 43, "633 nm": 49, "650 nm": 50}, "permittivity_at_633_nm": {"ε1": 5.4, "ε2": 18}, "dip_in_reflectance": {"wavelength_nm": 520, "reflectance_percent": 42}, "interband_ε2": {"0.5 eV": 8.6, "0.75 eV": 8.7, "1 eV": 12, "1.25 eV": 15, "1.5 eV": 16, "2 eV": 17, "3 eV": 14, "5 eV": 7.3}, "colour_CIELAB": {"L*": 73, "a*": 7, "b*": -3, "C*": 7}, "sunlight_absorbed_by_an_opaque_piece_percent": 54, "daylight_through_a_10_nm_film_percent": 30, "width_of_hyperbolic_range_eV": 0.0, "absorption_of_a_small_sphere_in_water_um2_per_um3": {"400 to 700 nm": 14, "700 to 1350 nm": 3.3}, "mean_interband_ε2_from_800_to_2500_nm": 12}, "ground_state": {"method": "r²SCAN", "program": "dft", "energy_above_hull_meV_per_atom": 7, "magnetic_order": "none"}, "notes_on_the_results": {"notes": ["In this method it is a semimetal, whose few free carriers depend on how the Fermi level is smeared. Their plasma energy comes out about 0.7 eV (0.8 across c and 0.4 along c), which is too rough to count as a value, and the plasmon gets none either.", "Up to 8 eV, the mean ε₂ of the transitions between bands has local peaks of 21 at 1.8 eV and 17 at 2.7 eV. It is already over 1 at 0.3 eV, the lowest energy that is looked at, so no onset is given.", "At 633 nm, depending on the polarisation, it reflects 51% across c and 46% along c, a contrast of 6 points by the unrounded values.", "The absorption of a small sphere of it in water has no strong, clear peak between 0.5 and 5 eV, but rises to 70 μm² per μm³ by 5 eV. The sphere's plasmon needs ε₁ near −3.5 and a small ε₂.", "From 4.19 eV to 4.82 eV, ε₁ is negative for one polarisation and positive for another, and that is the widest of several such stretches. But to count as hyperbolic it has to be larger in size than ε₂ in both, and no such range is 0.05 eV wide. Within that stretch it comes nearest at 4.56 eV, where ε is 1.2 + 7.0i across c and −1.5 + 9.1i along c.", "The remaining notes are on the crystal's structure and ground state.", "The ground state's bands, in r²SCAN, touch or overlap only slightly, and that functional can close a real gap."]}, "run_times": {"this_property": ["r²SCAN single point with independent-particle optics (8 atoms, 320 k-points, 114 bands, k·p interpolation between the k-points): 83 s on 4 vCPUs (Intel Xeon)."]}}